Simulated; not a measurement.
{"formula": "SrNi2Sb2", "space_group": "P4/nmm", "property": "Mössbauer parameters", "of": {"nucleus": "121Sb"}, "method": {"name": "r²SCAN", "program": "dft", "known_error": "In our tests its isomer shifts missed 16 measured ones by 0.5 mm/s on average, and its quadrupole couplings missed 83 measured ones of various elements, three of them Sb's, by 10% in the median."}, "notes": ["The parameters are for atoms at rest. Velocities are for the γ ray of 37.13 keV. The coupling is eQVzz, for the ground level's tabulated quadrupole moment Q of −543 mb (Stone, IAEA, INDC(NDS)-0833, 2021). A site's number counts its element's sites in the structure's order.", "The isomer shift is against InSb, from the density at the nucleus by a straight line that is fitted to the measured shifts of 16 sites. In our tests that line put InSb itself at +0.47 mm/s, and not at zero. How well it ranks similar crystals hasn't been tested.", "Spin–orbit coupling is left out, which can move the gradients at and beside Sb. In our tests it moved some heavy elements' by next to nothing, and Bi's in Bi₂Se₃ by over half."], "values": {"sites": {"Sb1": {"isomer_shift_mm_per_s": 0.11, "quadrupole_coupling_mm_per_s": 9.5, "Vzz_1e21_V_per_m2": -21.7, "asymmetry": 0, "Vzz_axis": "along c"}, "Sb2": {"isomer_shift_mm_per_s": 1.84, "quadrupole_coupling_mm_per_s": -0.85, "Vzz_1e21_V_per_m2": 1.95, "asymmetry": 0, "Vzz_axis": "along c (towards a neighbouring Ni)"}}, "mean_isomer_shift_mm_per_s": 0.97}, "structure": {"origin_choice": 2, "cell": {"a": 4.498, "c": 10.205}, "sites": [["Sr", "2c", 0.25, 0.25, 0.2417], ["Ni", "2a", 0.75, 0.25, 0], ["Ni", "2c", 0.25, 0.25, 0.6227], ["Sb", "2b", 0.75, 0.25, 0.5], ["Sb", "2c", 0.25, 0.25, 0.8755]], "relaxed_in": "r²SCAN", "starting_structure": "a calculated one from the Open Quantum Materials Database"}, "ground_state": {"method": "r²SCAN", "program": "dft", "energy_above_hull_meV_per_atom": 6, "magnetic_order": "none"}, "notes_on_the_results": {"notes": ["By Löwdin's projections, Sb1's valence shell holds 1.60 s and 3.50 p electrons, of which the p orbital along the axis of Vzz holds 1.33 electrons, and the two across it 1.08 each on average; Sb2's valence shell holds 1.52 s and 3.77 p electrons, of which the p orbital along the axis of Vzz holds 1.24 electrons, and the two across it 1.27 each on average. These counts move charge from anions to cations, so they compare only between sites with like neighbours, and to about 0.03 electron. In our tests such counts followed large changes of a gradient, but not always those of about 10%. In a few test crystals an s electron was worth about −19 mm/s of shift, and a p electron +1.", "The remaining notes are on the crystal's structure and ground state.", "The crystal lies 6 meV per atom above another structure of this formula, one from our own calculations in space group C2/m."]}, "run_times": {"this_property": ["r²SCAN single point with electric field gradients, 2 runs (10 atoms): 16 s (968 k-points) and 24 s (1,960 k-points) on 16 vCPUs (AMD EPYC).", "r²SCAN single point (10 atoms, 432 k-points): 38 s on 4 vCPUs (AMD EPYC).", "Together these used 13 vCPU-minutes."]}}